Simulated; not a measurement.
{"formula": "Hf3Pd", "space_group": "P4/mmm", "property": "relaxed structure and formation energy", "method": {"name": "r²SCAN", "program": "dft", "known_error": "On alloys and other crystals with few anions or none in our tests, it missed measured formation enthalpies by 0.05 eV per atom and volumes by 1.5% on average. Its competing phases and elements may have used any of our builds. Put on one zero, their energies agreed within 0.13 meV per atom in nine of ten, but about one magnetic run in fifty ended in another state."}, "notes": ["A learned potential took the relaxation's first steps, and DFT finished it. No distortion of lower symmetry was looked for, except any that an order of spins or orbitals brings, so the crystal may be unstable against one.", "The values with spin–orbit coupling rest on a further run, with no atom moved. All the others leave it out.", "The hull is built from a list of measured and predicted phases of these elements, in the same method. Most of those were relaxed by a learned potential and then loosely by DFT, which in a few left the potential's cell as it was.", "In our tests the cohesive energies of 22 transition metals missed by 0.4 eV per atom on average, and a compound carries its elements' errors in proportion.", "The states at the Fermi level are averaged over about 0.1 eV.", "A label such as Hf1 counts that element's sites, in the structure's order.", "The formation energy is relative to hcp Hf and fcc Pd (ferromagnetic in r²SCAN, unlike the real metal; the moments lower that metal by about 10 meV per Pd atom)."], "structure": {"cell": {"a": 3.232, "c": 7.633}, "sites": [["Hf", "1a", 0, 0, 0], ["Hf", "2h", 0.5, 0.5, 0.2725], ["Pd", "1b", 0, 0, 0.5]], "relaxed_in": "r²SCAN", "before_relaxation": {"source": "a calculated one from the Alexandria database", "space_group": "P4/mmm", "cell": {"a": 3.225, "c": 7.75}, "sites": [["Hf", "1a", 0, 0, 0], ["Hf", "2h", 0.5, 0.5, 0.2712], ["Pd", "1b", 0, 0, 0.5]]}}, "values": {"formation_energy_eV_per_atom": -0.344, "energy_above_hull_meV_per_atom": 42, "cohesive_energy_eV_per_atom": 6.14, "band_gap_eV": 0.0, "states_at_fermi_level_per_eV_per_atom": 0.87, "unenhanced_sommerfeld_coefficient_mJ_per_K2_per_mol_of_atoms": 2.05, "density_g_per_cm3": 13.37, "volume_Å3_per_atom": 19.93, "magnetic_order": "none", "formation_energy_with_spin_orbit_eV_per_atom": -0.344, "band_gap_with_spin_orbit_eV": 0.0, "states_at_fermi_level_with_spin_orbit_per_eV_per_atom": 0.91, "dimensions_of_bonding": 3, "is_polar": false, "nearest_neighbours_Å": {"Hf–Pd": 2.87, "Hf–Hf": 3.09}, "neighbours": {"Hf1": "12 Hf (8 at 3.09 and 4 at 3.23 Å) [cuboctahedron]", "Hf2": "4 Pd at 2.87 Å and 9 Hf (4 at 3.09, 4 at 3.23 and 1 at 3.47 Å)", "Pd": "8 Hf at 2.87 Å and 4 Pd at 3.23 Å [distorted cuboctahedron]"}, "lowest_mixture_of_other_formulas": [{"formula": "Hf2Pd", "space_group": "I4/mmm", "share_of_atoms": 0.75, "formation_energy_eV_per_atom": -0.514, "structure_is_from": "the Materials Project"}, {"formula": "Hf", "share_of_atoms": 0.25}], "energy_above_that_mixture_meV_per_atom": 42}, "notes_on_the_results": {"notes": ["Learned potentials relaxed some other structures of this formula and put them higher, and DFT didn't calculate them. The nearest is in space group Pm-3n, and is estimated to lie about 85 meV per atom higher.", "The relaxed crystal is itself among the listed phases, one from Alexandria.", "No lower state came from starting with parallel or opposed spins."]}, "run_times": {"relaxation_and_ground_state": ["The learned potential PET-MAD, first guess at the structure, which DFT may not use (4 atoms): 12 s on 4 vCPUs (AMD EPYC).", "r²SCAN single point, 17 runs: from 7 s (4 atoms, 384 k-points, light settings) to 23 s (8 atoms, 256 k-points, spin-polarised, light settings) on 4 vCPUs (AMD EPYC), summing to 3.9 min.", "r²SCAN relaxation (4 atoms, 486 k-points, 6 steps): 13 s on 4 vCPUs (AMD EPYC).", "r²SCAN relaxation (4 atoms, 2,700 k-points, 5 steps): 18 s on 16 vCPUs (AMD EPYC).", "r²SCAN single point with band energies (4 atoms, 576 k-points, bands at 234 k-points): 18 s on 4 vCPUs (AMD EPYC).", "r²SCAN single point with density of states (4 atoms, 2,000 k-points): 21 s on 4 vCPUs (AMD EPYC).", "r²SCAN+SOC single point with density of states (4 atoms, 2,000 k-points): 21 s on 16 vCPUs (AMD EPYC).", "Together these used 30 vCPU-minutes."]}}